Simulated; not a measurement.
{"formula": "SbBrO2F6", "space_group": "P2/c", "property": "Mössbauer parameters", "of": {"nucleus": "121Sb"}, "method": {"name": "r²SCAN+rVV10", "program": "dft", "known_error": "In our tests its isomer shifts missed 16 measured ones by 0.5 mm/s on average, and its quadrupole couplings missed 83 measured ones of various elements, three of them Sb's, by 10% in the median."}, "notes": ["The parameters are for atoms at rest. Velocities are for the γ ray of 37.13 keV. The coupling is eQVzz, for the ground level's tabulated quadrupole moment Q of −543 mb (Stone, IAEA, INDC(NDS)-0833, 2021).", "The isomer shift is against InSb, from the density at the nucleus by a straight line that is fitted to the measured shifts of 16 sites. In our tests that line put InSb itself at +0.47 mm/s, and not at zero. How well it ranks similar crystals hasn't been tested.", "Spin–orbit coupling is left out, which can move the gradients at and beside Sb. In our tests it moved some heavy elements' by next to nothing, and Bi's in Bi₂Se₃ by over half.", "The remaining notes are on the crystal's structure and ground state.", "In a crystal of molecules, the gap in r²SCAN+rVV10 was typically 35 to 45% narrower than by G₀W₀ in our tests."], "structure": {"cell": {"a": 7.094, "b": 5.742, "c": 9.725, "beta": 132.84}, "sites": [["Sb", "2e", 0, 0.0198, 0.25], ["Br", "2f", 0.5, 0.6391, 0.25], ["O", "4g", 0.3569, 0.4833, 0.0673], ["F", "4g", 0.1451, 0.2426, 0.2044], ["F", "4g", 0.1395, 0.2265, 0.7083], ["F", "4g", 0.301, 0.0129, 0.5086]], "relaxed_in": "r²SCAN+rVV10", "starting_structure": "a measured one from the Crystallography Open Database"}, "values": {"sites": {"Sb": {"isomer_shift_mm_per_s": 9.95, "quadrupole_coupling_mm_per_s": -0.56, "Vzz_1e21_V_per_m2": 1.28, "asymmetry": 0.64, "Vzz_axis": "along b"}}}, "ground_state": {"method": "r²SCAN+rVV10", "program": "dft", "energy_above_hull_meV_per_atom": 53, "magnetic_order": "none"}, "notes_on_the_results": {"notes": ["By Löwdin's projections, Sb's valence shell holds 0.87 s and 1.46 p electrons, of which the p orbital along the axis of Vzz holds 0.48 electrons, and the two across it 0.49 each on average. These counts move charge from anions to cations, so they compare only between sites with like neighbours, and to about 0.03 electron. In our tests an imbalance of under 0.2 electron followed the gradient poorly. In a few test crystals an s electron was worth about −19 mm/s of shift, and a p electron +1.", "The remaining notes are on the crystal's structure and ground state.", "Its volume ends 5% smaller than in the measured structure from which it began. The calculation leaves out thermal and zero-point expansion."]}, "run_times": {"this_property": ["r²SCAN+rVV10 single point with electric field gradients (20 atoms, 128 k-points): 11 s on 16 vCPUs (Intel Xeon).", "r²SCAN+rVV10 single point (20 atoms, 128 k-points): 13 s on 16 vCPUs (AMD EPYC).", "Together these used 6.4 vCPU-minutes."]}}